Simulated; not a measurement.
{"material": "amorphous SiO₂/largely crystalline HfO₂ with an oxide layer of 75% Ho and 25% Nb", "family": "dipole layers between amorphous silica and largely crystalline hafnia", "design": {"dopant": "Nb", "codopant": "Ho", "share": 75}, "added_cations_1e14_per_cm2": {"Ho": 5.44, "Nb": 1.81}, "method": "Learned potentials made this structure. NEP89 quenched the two films, and PET-MAD relaxed them, and then, with every mass set to 25 u, melted the middle of the stack at 5000 K, held it at 3200 K for 4.5 ps, cooled it to 1400 K in 9 ps and then to 100 K, and relaxed it. r²SCAN in our DFT code at 500 eV (PAW, Γ point, dipole correction) then relaxed it for up to 12 steps, towards 0.12 eV/Å. Atoms tagged 0 stayed where the potentials put them, and those tagged 2 moved as one body. The undoped stacks' and crystalline oxides' values were calculated beforehand in our DFT code, with the same PAW files. A threshold shift is the vacuum step of a blank, which is the same stack with a layer of HfO₂, less this stack's. The learned potential is poor for open 4f shells, so it melted Y in place of Ho, and only the DFT relaxation tells the two apart. There Ho is trivalent, with its 4f electrons held in the core, so their levels are left out of the gap.", "check_against_measurements": "This method missed its check: for six elements, differences between mean shifts were 0.32 V off, where 0.25 was allowed and predicting no change gives 0.44. That supports a large change's direction, and not its size. The other quantities are unchecked. No measured shift was compared for Ho. No measured shift was compared for Nb.", "limits": "There is no silicon channel, gate metal or fixed charge, and the layer was put at the interface by hand. The potentials have no explicit long-range electrostatics. PET-MAD's energies favour large dipoles more than r²SCAN's do, so it probably exaggerates differences between layers. The slab's free faces can set its gap. The melt's height is fixed by an assumed volume for each oxide, which the added thickness mostly repeats.", "note": "This is one small glass. Its step scatters from glass to glass by 0.6 to 1.2 V, depending on the layer, so only the mean of many is a prediction. A state's shares are as our DFT code divides it among the atoms, and another division would give other shares.", "caution": "Some of these results are doubtful; see the notes after them.", "zero_of_the_shifts": "The blank only adds HfO₂ to HfO₂, which should shift nothing, yet its vacuum step lies 0.26 ± 0.05 V from that of the stack with no layer, for an unknown cause. So the zero of these shifts is unsure by about that much, and those from the blank were mostly more negative than the measured ones.", "threshold_shift_of_all_cells_V": {"mean": -0.393, "standard_error": 0.077, "cells": 127, "mean_from_the_stack_with_no_layer": -0.137}, "r2SCAN": {"vacuum_step_hafnia_less_silica_eV": 0.192, "slab_gap_eV": 3.248, "highest_filled_state_shares": {"O": 0.93, "Si": 0.0, "Hf": 0.07, "Nb": 0.0, "Ho": 0.0}, "lowest_empty_state_shares": {"O": 0.58, "Si": 0.4, "Hf": 0.0, "Nb": 0.01, "Ho": 0.01}, "threshold_shift_V": -2.033, "largest_force_left_eV_per_angstrom": 0.091, "dopants": {"Ho": {"effective_coordination_number": 5.59, "oxygen_bond_angstrom": 2.267, "share_of_its_oxygens_on_Si": 0.26, "share_of_its_oxygens_on_Hf": 0.7}, "Nb": {"effective_coordination_number": 4.61, "oxygen_bond_angstrom": 1.922, "share_of_its_oxygens_on_Si": 0.4, "share_of_its_oxygens_on_Hf": 0.4}}, "Si_O_Si_bridges": 44, "oxygens_on_one_Si": 8, "O_O_bonds": 0}, "structure_from_the_learned_potentials": {"cell_angstrom": [10.5, 10.5, 30.0], "elements": "O Si O Si O O Si Si O Si O Si O O O O Si O O O O Si Si O O O Si O O O O O Si O O O O Si O O O O Si O O Si Si Si O O O Si O O Si O O O O O O Si Si O O O O O Si Si Si Si O Hf O O Hf O O O Hf Hf O O O Hf O Hf O Hf O O Hf O O O O Hf O O O O O Hf Hf O O Hf Hf O O Hf Hf O Hf O O Hf O O O O O O O O Hf O Hf O Hf O O O O O O Hf O O O Hf Hf Hf Nb O O O O O Ho O Nb Ho O O O O O Ho O Ho Ho O Ho O", "tags": "0011100001111100010101111001100101010111011010111111001101100000000000111122222221121211112122221211111121212222222221211112222111221212111121111111111111111111111111", "positions_angstrom": [[10.264, 2.8, 5.713], [2.263, 7.018, 7.257], [5.452, 5.211, 12.623], [6.069, 9.032, 12.535], [3.884, 8.928, 10.145], [3.798, 2.827, 8.502], [10.419, 5.594, 7.753], [8.931, 3.667, 6.222], [3.517, 6.931, 6.254], [5.476, 1.687, 14.67], [4.712, 3.251, 11.101], [3.708, 2.509, 10.06], [0.049, 7.036, 13.323], [0.746, 2.771, 12.6], [2.628, 7.058, 8.838], [5.298, 7.05, 8.078], [6.586, 6.3, 8.67], [4.872, 8.882, 13.577], [7.691, 7.498, 8.735], [9.489, 7.139, 10.965], [1.378, 5.684, 7.074], [0.571, 1.101, 12.548], [2.619, 0.295, 14.653], [9.363, 1.668, 9.769], [0.502, 0.372, 11.125], [4.754, 1.205, 6.561], [3.985, 2.627, 6.898], [5.928, 10.014, 11.247], [5.7, 2.016, 16.215], [5.816, 10.239, 8.531], [1.142, 0.468, 6.343], [6.378, 7.495, 11.953], [9.658, 3.0, 8.783], [1.881, 0.474, 13.206], [2.437, 2.69, 6.349], [9.741, 0.926, 13.443], [10.167, 6.987, 8.529], [0.414, 6.794, 11.786], [2.226, 3.058, 10.494], [3.984, 0.942, 10.205], [7.506, 3.908, 5.435], [1.62, 7.712, 11.17], [4.933, 10.15, 9.989], [3.308, 9.922, 7.653], [7.555, 9.253, 13.137], [5.055, 7.336, 6.491], [10.301, 0.189, 9.68], [9.132, 7.799, 9.482], [6.296, 5.686, 10.13], [5.202, 3.023, 13.794], [9.246, 9.423, 9.617], [5.489, 6.263, 11.408], [1.452, 8.335, 6.749], [1.031, 9.946, 8.75], [2.99, 7.607, 10.296], [0.891, 5.213, 11.553], [5.306, 8.948, 6.267], [3.947, 6.53, 11.04], [2.94, 4.063, 12.862], [5.923, 6.235, 5.625], [10.247, 4.506, 8.935], [1.723, 9.815, 7.328], [6.281, 4.722, 6.197], [6.855, 5.044, 7.686], [4.933, 3.802, 6.269], [8.547, 2.899, 7.604], [9.44, 5.187, 6.532], [0.447, 2.175, 8.198], [0.943, 2.064, 6.628], [4.836, 10.209, 7.226], [1.692, 3.845, 11.789], [4.586, 3.852, 12.61], [2.895, 10.407, 18.609], [4.766, 9.533, 18.985], [0.736, 6.348, 24.501], [0.73, 8.79, 24.563], [9.485, 2.402, 24.14], [2.481, 6.397, 22.542], [4.231, 6.347, 24.5], [2.482, 1.15, 22.558], [2.481, 7.643, 24.132], [2.387, 0.837, 20.438], [7.234, 2.651, 20.129], [9.482, 9.122, 22.749], [10.108, 4.294, 18.805], [5.984, 2.402, 24.14], [8.695, 7.891, 20.401], [7.064, 2.231, 17.847], [0.969, 9.963, 20.576], [1.242, 3.555, 19.562], [5.979, 6.401, 22.542], [7.686, 4.036, 17.207], [0.735, 4.985, 23.024], [2.482, 3.868, 22.743], [7.733, 8.79, 24.565], [0.733, 3.547, 24.559], [7.832, 10.412, 20.982], [9.482, 7.646, 24.133], [8.939, 6.404, 18.134], [5.387, 3.506, 18.434], [5.612, 0.805, 18.546], [0.373, 9.463, 17.269], [0.851, 5.062, 20.966], [9.583, 6.148, 20.024], [4.232, 10.237, 23.041], [1.997, 7.45, 17.399], [9.485, 6.398, 22.546], [1.465, 8.822, 18.798], [7.734, 10.238, 23.043], [5.984, 3.873, 22.745], [7.734, 1.105, 24.517], [2.483, 2.4, 24.141], [0.732, 10.237, 23.041], [9.486, 3.868, 22.741], [7.736, 4.984, 23.022], [0.736, 1.103, 24.517], [4.231, 8.788, 24.561], [8.84, 1.477, 20.527], [4.234, 1.102, 24.516], [4.32, 5.079, 20.924], [4.138, 10.322, 20.897], [3.351, 7.991, 19.677], [8.88, 1.421, 18.544], [5.984, 9.126, 22.753], [7.736, 3.547, 24.555], [5.983, 1.154, 22.558], [5.982, 7.644, 24.132], [0.523, 2.104, 20.692], [2.959, 5.719, 16.897], [4.793, 6.463, 16.883], [4.232, 4.984, 23.024], [2.482, 9.123, 22.75], [8.315, 0.862, 16.099], [9.484, 1.149, 22.56], [4.662, 9.148, 16.894], [7.731, 6.35, 24.495], [0.816, 7.25, 19.881], [2.603, 6.344, 20.409], [1.585, 2.104, 18.243], [0.937, 5.445, 16.0], [4.232, 3.545, 24.557], [9.586, 4.777, 16.847], [5.298, 3.369, 20.338], [6.933, 7.47, 20.839], [4.552, 8.031, 15.425], [2.577, 9.266, 15.085], [6.098, 7.942, 19.154], [3.176, 3.791, 16.288], [6.435, 7.566, 15.241], [9.305, 8.956, 14.936], [1.522, 3.506, 14.998], [3.474, 2.558, 20.028], [8.397, 0.065, 14.464], [8.286, 7.264, 13.898], [4.117, 0.843, 14.505], [10.205, 3.05, 15.991], [8.596, 5.971, 15.533], [7.638, 5.545, 20.804], [2.56, 5.065, 18.832], [3.766, 2.051, 17.587], [1.873, 1.328, 15.654], [10.486, 1.097, 17.066], [0.909, 7.873, 15.557], [6.698, 0.914, 13.982], [6.95, 6.347, 17.11], [3.119, 6.8, 15.046]]}, "structure_after_r2SCAN": {"cell_angstrom": [10.5, 10.5, 30.0], "elements": "O Si O Si O O Si Si O Si O Si O O O O Si O O O O Si Si O O O Si O O O O O Si O O O O Si O O O O Si O O Si Si Si O O O Si O O Si O O O O O O Si Si O O O O O Si Si Si Si O Hf O O Hf O O O Hf Hf O O O Hf O Hf O Hf O O Hf O O O O Hf O O O O O Hf Hf O O Hf Hf O O Hf Hf O Hf O O Hf O O O O O O O O Hf O Hf O Hf O O O O O O Hf O O O Hf Hf Hf Nb O O O O O Ho O Nb Ho O O O O O Ho O Ho Ho O Ho O", "tags": "0011100001111100010101111001100101010111011010111111001101100000000000111122222221121211112122221211111121212222222221211112222111221212111121111111111111111111111111", "positions_angstrom": [[10.264, 2.8, 5.713], [2.263, 7.018, 7.257], [5.495, 5.187, 12.624], [6.244, 9.061, 12.515], [3.936, 8.93, 10.137], [3.798, 2.827, 8.502], [10.419, 5.594, 7.753], [8.931, 3.667, 6.222], [3.517, 6.931, 6.254], [5.64, 1.672, 14.67], [4.741, 3.321, 11.014], [3.724, 2.51, 10.056], [0.162, 7.066, 13.312], [0.791, 2.779, 12.601], [2.628, 7.058, 8.838], [5.298, 7.05, 8.078], [6.586, 6.3, 8.67], [5.054, 8.994, 13.579], [7.691, 7.498, 8.735], [9.532, 7.121, 10.967], [1.378, 5.684, 7.074], [0.809, 1.097, 12.539], [2.748, 0.326, 14.552], [9.376, 1.669, 9.772], [0.599, 0.402, 11.105], [4.754, 1.205, 6.561], [3.985, 2.627, 6.898], [6.03, 10.024, 11.216], [6.024, 2.246, 16.099], [5.816, 10.239, 8.531], [1.142, 0.468, 6.343], [6.417, 7.502, 11.936], [9.658, 3.0, 8.783], [2.3, 0.639, 12.981], [2.437, 2.69, 6.349], [10.056, 0.738, 13.488], [10.167, 6.987, 8.529], [0.477, 6.808, 11.775], [2.241, 3.044, 10.492], [4.038, 0.952, 10.218], [7.506, 3.908, 5.435], [1.661, 7.737, 11.142], [4.983, 10.157, 10.008], [3.308, 9.922, 7.653], [7.766, 9.229, 13.04], [5.055, 7.336, 6.491], [10.324, 0.191, 9.711], [9.14, 7.796, 9.5], [6.322, 5.684, 10.131], [5.254, 2.818, 13.586], [9.271, 9.418, 9.649], [5.53, 6.264, 11.424], [1.452, 8.335, 6.749], [1.031, 9.946, 8.75], [3.036, 7.614, 10.289], [0.941, 5.223, 11.537], [5.306, 8.948, 6.267], [3.988, 6.531, 11.032], [3.001, 4.062, 12.832], [5.923, 6.235, 5.625], [10.247, 4.506, 8.935], [1.723, 9.815, 7.328], [6.281, 4.722, 6.197], [6.855, 5.044, 7.686], [4.933, 3.802, 6.269], [8.547, 2.899, 7.604], [9.44, 5.187, 6.532], [0.447, 2.175, 8.198], [0.943, 2.064, 6.628], [4.836, 10.209, 7.226], [1.731, 3.85, 11.79], [4.633, 3.824, 12.558], [3.169, 10.479, 18.518], [5.07, 9.532, 18.845], [1.136, 6.292, 24.41], [1.131, 8.734, 24.472], [9.886, 2.346, 24.049], [2.882, 6.341, 22.451], [4.632, 6.291, 24.408], [2.883, 1.094, 22.467], [2.882, 7.587, 24.04], [2.778, 0.793, 20.408], [7.469, 2.632, 20.009], [9.883, 9.066, 22.658], [10.387, 4.36, 18.792], [6.385, 2.346, 24.049], [8.871, 7.84, 20.488], [7.349, 2.282, 17.763], [1.362, 9.925, 20.558], [1.576, 3.542, 19.39], [6.38, 6.345, 22.45], [7.896, 4.145, 17.223], [1.135, 4.928, 22.933], [2.883, 3.812, 22.652], [8.134, 8.734, 24.473], [1.134, 3.49, 24.468], [8.238, 10.47, 20.876], [9.883, 7.59, 24.042], [9.146, 6.466, 18.164], [5.616, 3.527, 18.333], [5.882, 0.817, 18.346], [0.624, 9.508, 17.23], [1.246, 5.03, 20.87], [9.906, 6.16, 20.01], [4.633, 10.18, 22.949], [2.231, 7.468, 17.314], [9.886, 6.342, 22.454], [1.763, 8.847, 18.722], [8.135, 10.182, 22.952], [6.385, 3.816, 22.654], [8.135, 1.048, 24.426], [2.884, 2.343, 24.05], [1.133, 10.18, 22.95], [9.887, 3.812, 22.65], [8.137, 4.928, 22.931], [1.137, 1.046, 24.426], [4.632, 8.732, 24.47], [9.158, 1.546, 20.454], [4.635, 1.046, 24.425], [4.697, 5.098, 20.812], [4.549, 10.292, 20.776], [3.649, 8.003, 19.55], [9.171, 1.503, 18.467], [6.385, 9.07, 22.662], [8.137, 3.491, 24.464], [6.384, 1.098, 22.467], [6.383, 7.588, 24.04], [0.908, 2.026, 20.46], [3.187, 5.703, 16.782], [5.009, 6.455, 16.794], [4.633, 4.928, 22.933], [2.882, 9.066, 22.658], [8.522, 0.9, 16.038], [9.884, 1.092, 22.468], [4.855, 9.132, 16.785], [8.132, 6.293, 24.404], [1.117, 7.272, 19.821], [2.919, 6.345, 20.316], [1.85, 2.355, 17.83], [1.149, 5.461, 15.973], [4.633, 3.489, 24.466], [9.799, 4.835, 16.86], [5.567, 3.348, 20.216], [7.131, 7.26, 20.681], [4.755, 8.002, 15.341], [2.621, 9.287, 14.903], [6.38, 7.903, 18.971], [3.427, 3.808, 16.087], [6.61, 7.483, 15.123], [9.372, 8.914, 15.0], [1.633, 3.514, 14.997], [3.709, 2.554, 19.856], [8.577, 0.022, 14.45], [8.45, 7.248, 13.89], [4.228, 0.894, 14.937], [10.294, 3.117, 15.955], [8.841, 6.058, 15.552], [7.98, 5.412, 20.709], [2.885, 5.086, 18.73], [4.068, 2.105, 17.435], [1.759, 1.316, 15.348], [10.709, 1.144, 16.976], [1.067, 7.903, 15.564], [6.799, 0.786, 14.002], [7.172, 6.38, 17.077], [3.319, 6.818, 14.95]]}, "notes_on_the_results": {"known_limit": "Where our DFT code holds a lanthanide's 4f shell in the core, it uses pslibrary's PAW files with an added f projector. That projector was set by agreement with VASP, so a repeat in VASP isn't wholly independent. "}, "run_times": ["melt and quench of 2 cells with the learned potential PET-MAD, 64 runs (166 atoms): 2,017 to 4,886 s each on 4 vCPUs (AMD EPYC, Intel Xeon).", "r²SCAN relaxation in our DFT code, 128 runs (166 atoms): 128 to 1,450 s each on 16 vCPUs (AMD EPYC, Intel Xeon).", "HSE06 single point in our DFT code, 4 runs (166 atoms): 413 to 630 s each on 16 vCPUs (AMD EPYC)."]}